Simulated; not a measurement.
{"formula": "FeTaTe3", "space_group": "P2_1/m", "property": "pair of antisites", "of": {"defect": "Fe and Ta on each other's sites", "charge": 0}, "method": {"name": "r²SCAN+rVV10 supercell, relaxed in a fixed cell", "program": "dft", "known_error": "It wasn't checked against measurement; in our tests larger cells changed it by up to 0.52 eV, and may change it by more where the two atoms aren't neighbours or leave their sites."}, "notes": ["Two nearby atoms of unlike elements, from among Fe, Ta and Te, were exchanged in an antiferromagnetic supercell of 60 atoms that repeats every 10.4 Å, and all atoms were relaxed in the fixed cell.", "Only the neutral defect was calculated, though in a crystal with a gap a charged one may cost less.", "An element's sites are numbered in the order in which the structure lists them.", "The values leave out spin–orbit coupling.", "The remaining notes are on the crystal's structure and ground state.", "r²SCAN's large moments can open a gap in a chalcogenide or pnictide of Fe, Co or Ni that is really a metal, as FeSe is, though a real gap may also be over twice as wide.", "r²SCAN+rVV10 can choose the wrong magnetic order, or give one to a crystal that really has none."], "values": {"energy_to_exchange_two_nearby_atoms_eV": 1.59}, "structure": {"cell": {"a": 7.625, "b": 3.692, "c": 10.415, "beta": 114.09}, "sites": [["Fe", "2e", 0.0342, 0.25, 0.402], ["Ta", "2e", 0.9607, 0.25, 0.8008], ["Te", "2e", 0.2285, 0.25, 0.6783], ["Te", "2e", 0.3239, 0.25, 0.3387], ["Te", "2e", 0.7865, 0.25, 0.0005]], "relaxed_in": "r²SCAN+rVV10", "starting_structure": "a calculated one from the Materials Project"}, "ground_state": {"method": "r²SCAN+rVV10", "program": "dft", "energy_above_hull_meV_per_atom": 0, "magnetic_order": "antiferromagnetic"}, "notes_on_the_results": {"notes": ["The cheapest pair that stays exchanged is Fe–Ta (2.82 Å), whose exchange takes 1.59 eV.", "The mean distance to the atoms that were nearest to each site goes from 2.67 to 2.78 Å with Ta on Fe's site (1 Fe, 1 Ta and 4 Te, which end at 2.66 to 2.96 Å) and from 2.82 to 2.80 Å with Fe on Ta's site (1 Ta, 1 Fe and 6 Te, which end at 2.65 to 3.24 Å). Those atoms are each site's nearest before the swap, and needn't be so afterwards.", "The exchanged atoms' moments: Ta +0.1 μB, against −0.3 on its own site; Fe +2.6 μB, against +2.8 on its own site. Each is counted in a sphere whose size follows the atom's shortest bond, so part of a change can come from that. It has a net moment of 0.14 μB. The crystal's gap in r²SCAN+rVV10 is 0.07 eV, and the swap leaves no level deep in it, and no free electrons or holes.", "A learned potential (PET-OMat) gave DFT its first guesses, and found no other low minimum by pushing the atoms around this pair, leaving aside any in which it goes back. Also relaxed: Fe–Te1 (2.64 Å), 1.89 eV higher; Ta–Te1 (4.95 Å), 2.85 eV higher; Fe–Te2 (4.89 Å), 3.28 eV higher; Fe–Te2 (4.49 Å) from a pushed guess, 3.32 eV higher; Fe–Te2 (4.92 Å), 3.34 eV higher; Fe–Te2 (4.49 Å) from its first guess, 3.35 eV higher; Ta–Te1 (4.64 Å), 4.72 eV higher; Ta–Te1 (5.19 Å), 5.00 eV higher. Fe–Te2 (2.55 Å), Fe–Te1 (2.60 Å), Ta–Te2 (2.77 Å), Ta–Te3 (2.85 Å), Ta–Te3 (2.89 Å), Ta–Te1 (2.81 Å), Fe–Te1 (4.54 Å) and Ta–Te3 (4.69 Å) don't count, since on relaxing one of the two atoms goes back to its own site, or to another site of its element, or a like atom takes the site that it left. But the exchange of Fe–Te2 (2.55 Å) then leaves another defect, with an atom of Fe 3.7 Å from the nearest Fe site. That takes only about 0.9 eV, on the relaxation's k-points and with no further check, so the crystal may disorder more easily than its swap suggests. Further pairs were relaxed only with that potential, which puts Fe–Te3 (3.82 Å), Ta–Te2 (5.26 Å) and Ta–Te2 (5.14 Å) higher, though it can misrank them."]}, "run_times": {"this_property": ["The learned potential PET-OMat, relaxations of a supercell with an antisite pair, 2 runs (60 atoms): 89 s (9 defect positions) and 3.0 min (10 defect positions) on 16 vCPUs (AMD EPYC).", "r²SCAN+rVV10 relaxation in a fixed cell, 22 runs (60 atoms, 6 k-points, spin-polarised): from 72 s (4 steps) to 8.8 min (25 steps) on 16 vCPUs (AMD EPYC), summing to 90 min.", "r²SCAN+rVV10 single point, 47 runs (spin-polarised): from 23 s (10 atoms, 144 k-points) to 2.7 min (60 atoms, 24 k-points) on 16 vCPUs (AMD EPYC), summing to 49 min.", "r²SCAN+rVV10 single point (10 atoms, 36 k-points, spin-polarised): 21 s on 4 vCPUs (AMD EPYC).", "Together these used 38 vCPU-hours.", "Its runs, timed or not, include those on the perfect crystal."]}}